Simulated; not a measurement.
{"formula": "Sc6IrP2", "space_group": "P-62m", "property": "orbital make-up of the electronic states", "method": {"name": "r²SCAN, with Löwdin's projections of the states", "program": "our DFT code", "known_error": "In our tests on 61 crystals, our DFT code and VASP agreed within 0.05 eV on a centre and 1 point on a share nine times in ten, but another choice of orbitals often changes a share by 10 to 60% of itself, and typically moves a centre by 0.1 eV, or by 0.3 for an early metal's d and 0.7 for a metal's p."}, "notes": ["Our DFT code projects the states on free atoms' orbitals, made orthogonal by Löwdin's method, and our own script averages over energy, so counts and shares are approximate.", "A shell's centre is the mean energy of the middle 80% of its filled states, over all its element's atoms, and its marks are the means around their 10% and 90% points. Its count includes its share of the bonds, so a formally empty shell has one too.", "Energies are from the Fermi level, and states are counted down to −12 eV, or −17 for Sc 3d and P 3p. A shell may have gaps between its marks, so its centre is a mean and needn't be a level. Weight in a distant band can pull a mark far out, and the centre too.", "Densities of states are of both spins, and are converged to about 5%, except beside narrow peaks and in dips. Those at the Fermi level are averaged over about 0.1 eV, so beside a steep edge they take in its tail.", "The rest of the states lies in shells that aren't named, such as most elements' outer s, or in no orbital, as between the atoms. Most metals' empty p shells aren't projected on, so their neighbours' counts and shares take in part of that weight.", "The d shell of Sc is wide enough to take in part of the neighbours' states, so its weight in the filled states and at the Fermi level can be too high.", "These states are calculated without spin–orbit coupling, which would split Ir 5d.", "The remaining notes are on the crystal's structure and ground state.", "r²SCAN can give a metal moments that are too large, or that the real one lacks, and can choose the wrong order."], "structure": {"cell": {"a": 7.227, "c": 3.856}, "sites": [["Sc", "3f", 0.4101, 0, 0], ["Sc", "3g", 0.7458, 0, 0.5], ["Ir", "1a", 0, 0, 0], ["P", "2d", "1/3", "2/3", 0.5]], "relaxed_in": "r²SCAN", "starting_structure": "a calculated one from the Alexandria database"}, "values": {"filled_shells": {"Sc 3d": {"electrons_per_atom": 1.9, "centre_eV": -2.04, "lower_mark_eV": -4.9, "upper_mark_eV": -0.3}, "Ir 5d": {"electrons_per_atom": 8.0, "centre_eV": -3.22, "lower_mark_eV": -3.9, "upper_mark_eV": -2.5}, "P 3p": {"electrons_per_atom": 4.1, "centre_eV": -3.73, "lower_mark_eV": -5.0, "upper_mark_eV": -2.3}}, "states_at_the_fermi_level_per_eV_per_atom": 0.51, "mean_states_per_eV_per_atom_in_ranges_from_the_fermi_level": {"−1.5 to 0 eV": 0.61, "−0.3 to 0 eV": 0.59, "0 to 0.3 eV": 0.91, "0 to 1.5 eV": 0.92}, "shares_at_the_fermi_level_percent": {"Sc 3d": 81, "Ir 5d": 4, "P 3p": 2, "the rest": 12}, "states_at_the_fermi_level_per_eV_per_atom_of_its_element": {"Sc 3d": 0.62, "Ir 5d": 0.2, "P 3p": 0.051}}, "ground_state": {"method": "r²SCAN", "program": "our DFT code", "energy_above_hull_meV_per_atom": 72, "magnetic_order": "ferromagnetic"}, "notes_on_the_results": {"notes": ["Within 1.5 eV of the Fermi level the density of states, per eV and atom and averaged over about 0.1 eV, is highest (1.50) at +0.30 eV. It stays above half of that from +0.12 to +1.33 eV. Within 1.5 eV of the Fermi level it is lowest (0.43) at the lower end of that range."]}, "run_times": {"this_property": ["Our DFT code, r²SCAN single point with density of states (9 atoms, 324 k-points, 2,057-point k-mesh for the density of states, spin-polarised): 52 s on 16 vCPUs (AMD EPYC)."]}}